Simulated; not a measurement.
{"material": "amorphous SiO₂/largely crystalline HfO₂ with an oxide layer of 50% B and 50% Sr", "family": "dipole layers between amorphous silica and largely crystalline hafnia", "design": {"dopant": "B", "codopant": "Sr", "share": 50}, "added_cations_1e14_per_cm2": {"B": 3.63, "Sr": 3.63}, "method": "Learned potentials made this structure. NEP89 quenched the two films, and PET-MAD relaxed them, and then, with every mass set to 25 u, melted the middle of the stack at 5000 K, held it at 3200 K for 4.5 ps, cooled it to 1400 K in 9 ps and then to 100 K, and relaxed it. r²SCAN at 500 eV (PAW, Γ point, dipole correction) then relaxed it for up to 12 steps, towards 0.12 eV/Å. Atoms tagged 0 stayed where the potentials put them, and those tagged 2 moved as one body. The undoped stacks' and crystalline oxides' values were calculated beforehand in the DFT code, with the same PAW files. A threshold shift is the vacuum step of a blank, which is the same stack with a layer of HfO₂, less this stack's.", "check_against_measurements": "This method missed its check: for six elements, differences between mean shifts were 0.32 V off, where 0.25 was allowed and predicting no change gives 0.44. That supports a large change's direction, and not its size. The other quantities are unchecked. No measured shift was compared for B. Measured with Sr alone, in other stacks: the most negative of five caps of unknown dose (Kirsch et al., Applied Physics Letters, 2008), whose shifts were 0.25 to 0.6 V in size (Sivasubramani et al., VLSI Symposium 2007).", "limits": "There is no silicon channel, gate metal or fixed charge, and the layer was put at the interface by hand. The potentials have no explicit long-range electrostatics. PET-MAD's energies favour large dipoles more than r²SCAN's do, so it probably exaggerates differences between layers. The slab's free faces can set its gap. The melt's height is fixed by an assumed volume for each oxide, which the added thickness mostly repeats.", "note": "This is one small glass. Its step scatters from glass to glass by 0.6 to 1.2 V, depending on the layer, so only the mean of many is a prediction. A state's shares are as the DFT code divides it among the atoms, and another division would give other shares.", "zero_of_the_shifts": "The blank only adds HfO₂ to HfO₂, which should shift nothing, yet its vacuum step lies 0.26 ± 0.05 V from that of the stack with no layer, for an unknown cause. So the zero of these shifts is unsure by about that much, and those from the blank were mostly more negative than the measured ones.", "threshold_shift_of_all_cells_V": {"mean": -0.779, "standard_error": 0.09, "cells": 127, "mean_from_the_stack_with_no_layer": -0.516}, "r2SCAN": {"vacuum_step_hafnia_less_silica_eV": -0.718, "slab_gap_eV": 4.085, "highest_filled_state_shares": {"O": 0.94, "Si": 0.0, "Hf": 0.0, "B": 0.03, "Sr": 0.03}, "lowest_empty_state_shares": {"O": 0.37, "Si": 0.0, "Hf": 0.63, "B": 0.0, "Sr": 0.0}, "threshold_shift_V": -0.867, "largest_force_left_eV_per_angstrom": 0.117, "dopants": {"B": {"effective_coordination_number": 2.95, "oxygen_bond_angstrom": 1.374, "share_of_its_oxygens_on_Si": 0.17, "share_of_its_oxygens_on_Hf": 0.67}, "Sr": {"effective_coordination_number": 5.08, "oxygen_bond_angstrom": 2.556, "share_of_its_oxygens_on_Si": 0.37, "share_of_its_oxygens_on_Hf": 0.79}}, "Si_O_Si_bridges": 44, "oxygens_on_one_Si": 8, "O_O_bonds": 0}, "structure_from_the_learned_potentials": {"cell_angstrom": [10.5, 10.5, 29.0], "elements": "O O Si O O O O Si O O O Si O O O Si O Si Si O O O O O O O Si O Si Si O O O Si O O Si O Si O Si O O O O Si O O Si O Si O O O O Si O O Si O O Si Si O O Si Si O Si Si O O O Hf O Hf O Hf Hf Hf Hf Hf O O O O O Hf O O O O O O O Hf O Hf O Hf O Hf O O Hf O Hf O Hf O O O Hf O O O O Hf O O O O O Hf O Hf Hf O O O Hf O Hf O O O O Hf O Hf O O O O B O O O Sr O O Sr B B O O Sr O O O Sr B", "tags": "011101100111100111110100110110010101000001100110000011000111101100001101111222121222221211121211222122211122121111222122121211211211111122222121111111111111111111", "positions_angstrom": [[8.967, 6.445, 8.333], [10.088, 10.401, 13.444], [1.33, 1.833, 10.829], [5.103, 6.62, 9.987], [9.405, 0.626, 8.219], [7.682, 5.813, 12.409], [9.325, 5.115, 10.467], [9.169, 3.607, 6.464], [5.308, 5.463, 5.505], [6.153, 3.253, 13.557], [8.377, 8.209, 13.135], [7.489, 7.386, 12.06], [4.745, 5.324, 12.364], [7.286, 8.563, 8.097], [1.901, 3.538, 7.746], [9.407, 0.815, 12.337], [7.158, 9.461, 15.329], [1.999, 4.331, 9.122], [9.882, 10.382, 9.562], [2.836, 9.39, 9.819], [4.008, 9.13, 7.586], [3.571, 4.737, 9.333], [6.119, 5.39, 7.938], [0.86, 5.498, 9.006], [4.477, 10.088, 11.594], [9.725, 8.22, 15.354], [3.455, 10.267, 8.581], [7.866, 3.406, 11.536], [3.119, 9.166, 11.414], [6.698, 5.622, 6.386], [3.082, 10.198, 5.424], [7.917, 1.316, 12.91], [2.336, 0.606, 7.757], [8.175, 8.303, 14.789], [7.866, 4.524, 6.039], [0.147, 1.892, 11.973], [9.377, 0.523, 6.592], [7.292, 7.122, 6.03], [1.704, 3.716, 6.143], [3.676, 7.601, 5.29], [1.979, 0.696, 6.162], [8.987, 0.148, 10.897], [5.917, 7.675, 12.236], [3.804, 6.419, 7.47], [4.608, 0.813, 9.104], [4.848, 4.322, 13.644], [5.683, 1.891, 11.359], [8.884, 2.026, 6.14], [8.414, 7.812, 9.007], [9.402, 3.874, 8.049], [4.685, 5.792, 8.661], [0.396, 0.261, 6.015], [0.808, 0.604, 9.896], [1.406, 3.338, 10.248], [2.661, 4.949, 5.58], [9.754, 5.168, 8.954], [0.123, 4.007, 5.782], [10.007, 4.805, 12.868], [6.879, 2.422, 12.324], [4.939, 5.01, 15.088], [7.89, 7.628, 10.524], [7.172, 8.71, 6.463], [8.736, 4.711, 11.875], [2.933, 1.562, 11.125], [8.358, 9.813, 6.094], [4.127, 9.036, 5.969], [3.829, 6.07, 5.887], [2.122, 2.226, 5.587], [4.774, 6.74, 11.578], [4.451, 1.014, 10.782], [5.762, 9.239, 5.797], [9.741, 8.796, 9.201], [0.443, 4.373, 20.032], [5.883, 2.867, 19.176], [0.267, 9.457, 20.095], [3.872, 9.364, 22.175], [0.371, 5.483, 23.655], [2.12, 1.528, 23.278], [4.201, 4.516, 17.004], [7.368, 4.12, 22.185], [5.598, 6.218, 19.585], [2.121, 6.78, 23.283], [9.111, 5.53, 21.703], [7.373, 7.928, 23.71], [9.108, 0.28, 21.692], [0.37, 7.926, 23.706], [3.783, 9.591, 20.042], [0.37, 4.117, 22.18], [7.416, 9.369, 20.141], [9.766, 9.912, 18.144], [7.246, 4.087, 20.052], [5.623, 8.25, 21.894], [5.716, 3.152, 17.206], [2.119, 5.529, 21.7], [1.66, 7.588, 17.827], [0.494, 9.008, 16.743], [7.368, 2.675, 23.708], [7.37, 9.366, 22.175], [9.117, 3.004, 21.891], [9.054, 5.018, 19.481], [9.12, 8.25, 21.891], [0.369, 9.365, 22.177], [7.365, 0.233, 23.649], [4.236, 1.625, 19.442], [6.27, 8.095, 16.799], [0.573, 1.199, 19.221], [9.116, 1.529, 23.277], [5.619, 3.003, 21.894], [3.459, 8.436, 18.251], [5.622, 5.532, 21.702], [6.952, 1.262, 19.038], [4.052, 8.162, 16.208], [1.483, 0.117, 14.16], [3.245, 3.004, 15.896], [3.872, 0.23, 23.648], [2.122, 3.0, 21.889], [0.371, 2.673, 23.701], [8.875, 8.236, 19.366], [5.618, 0.28, 21.69], [3.871, 7.925, 23.706], [7.623, 6.598, 19.714], [2.121, 8.25, 21.891], [3.478, 6.849, 19.584], [5.622, 6.779, 23.288], [5.378, 10.014, 17.455], [2.51, 0.687, 19.642], [5.618, 1.526, 23.278], [10.245, 6.718, 19.264], [4.532, 4.454, 19.318], [0.362, 0.232, 23.648], [5.779, 10.256, 19.414], [9.07, 4.34, 17.704], [1.678, 5.92, 19.261], [2.32, 10.085, 17.993], [2.322, 4.827, 17.754], [8.029, 8.107, 17.626], [7.367, 5.483, 23.665], [9.119, 6.78, 23.287], [3.867, 2.672, 23.708], [3.87, 4.117, 22.182], [2.117, 0.278, 21.695], [3.556, 3.368, 13.532], [3.87, 5.482, 23.657], [5.611, 6.031, 17.473], [3.273, 8.964, 15.384], [5.509, 8.112, 18.825], [3.378, 7.56, 11.747], [0.761, 4.994, 14.84], [5.591, 0.933, 15.613], [1.932, 8.576, 15.145], [1.925, 9.524, 12.411], [7.517, 4.683, 15.907], [10.219, 4.379, 14.234], [0.002, 10.468, 19.18], [1.815, 2.041, 14.27], [9.35, 3.534, 14.805], [0.766, 7.05, 13.577], [0.68, 0.266, 15.964], [3.589, 10.163, 14.842], [7.301, 7.007, 15.281], [0.524, 3.131, 16.638], [2.863, 2.834, 14.594]]}, "structure_after_r2SCAN": {"cell_angstrom": [10.5, 10.5, 29.0], "elements": "O O Si O O O O Si O O O Si O O O Si O Si Si O O O O O O O Si O Si Si O O O Si O O Si O Si O Si O O O O Si O O Si O Si O O O O Si O O Si O O Si Si O O Si Si O Si Si O O O Hf O Hf O Hf Hf Hf Hf Hf O O O O O Hf O O O O O O O Hf O Hf O Hf O Hf O O Hf O Hf O Hf O O O Hf O O O O Hf O O O O O Hf O Hf Hf O O O Hf O Hf O O O O Hf O Hf O O O O B O O O Sr O O Sr B B O O Sr O O O Sr B", "tags": "011101100111100111110100110110010101000001100110000011000111101100001101111222121222221211121211222122211122121111222122121211211211111122222121111111111111111111", "positions_angstrom": [[8.967, 6.445, 8.333], [10.079, 10.405, 13.432], [1.304, 1.831, 10.831], [5.106, 6.627, 9.974], [9.405, 0.626, 8.219], [7.595, 5.755, 12.31], [9.331, 5.09, 10.461], [9.169, 3.607, 6.464], [5.308, 5.463, 5.505], [6.142, 3.245, 13.504], [8.421, 8.122, 13.072], [7.471, 7.347, 12.027], [4.713, 5.311, 12.328], [7.286, 8.563, 8.097], [1.901, 3.538, 7.746], [9.387, 0.815, 12.333], [7.228, 9.278, 15.284], [2.0, 4.329, 9.124], [9.871, 10.381, 9.568], [2.824, 9.367, 9.789], [4.008, 9.13, 7.586], [3.573, 4.735, 9.325], [6.119, 5.39, 7.938], [0.86, 5.498, 9.006], [4.445, 10.064, 11.573], [9.805, 8.057, 15.258], [3.455, 10.267, 8.581], [7.849, 3.351, 11.476], [3.097, 9.133, 11.38], [6.698, 5.622, 6.386], [3.082, 10.198, 5.424], [7.88, 1.284, 12.895], [2.336, 0.606, 7.757], [8.25, 8.14, 14.725], [7.866, 4.524, 6.039], [0.087, 1.92, 11.933], [9.377, 0.523, 6.592], [7.292, 7.122, 6.03], [1.704, 3.716, 6.143], [3.676, 7.601, 5.29], [1.979, 0.696, 6.162], [8.969, 0.143, 10.893], [5.905, 7.668, 12.238], [3.804, 6.419, 7.47], [4.608, 0.813, 9.104], [4.816, 4.281, 13.583], [5.658, 1.866, 11.343], [8.884, 2.026, 6.14], [8.414, 7.812, 9.007], [9.402, 3.874, 8.049], [4.685, 5.792, 8.661], [0.396, 0.261, 6.015], [0.797, 0.593, 9.902], [1.407, 3.337, 10.247], [2.661, 4.949, 5.58], [9.754, 5.168, 8.954], [0.123, 4.007, 5.782], [9.922, 4.774, 12.872], [6.861, 2.391, 12.292], [4.887, 4.932, 15.039], [7.851, 7.611, 10.493], [7.172, 8.71, 6.463], [8.688, 4.672, 11.839], [2.908, 1.541, 11.106], [8.358, 9.813, 6.094], [4.127, 9.036, 5.969], [3.829, 6.07, 5.887], [2.122, 2.226, 5.587], [4.772, 6.732, 11.564], [4.423, 0.997, 10.776], [5.762, 9.239, 5.797], [9.736, 8.794, 9.204], [0.476, 4.083, 19.925], [5.923, 2.591, 19.057], [0.314, 9.155, 19.998], [3.911, 9.047, 22.068], [0.409, 5.165, 23.548], [2.158, 1.21, 23.171], [4.234, 4.293, 16.93], [7.406, 3.803, 22.078], [5.633, 5.97, 19.497], [2.159, 6.462, 23.176], [9.149, 5.213, 21.596], [7.411, 7.61, 23.603], [9.147, -0.038, 21.585], [0.409, 7.608, 23.599], [3.808, 9.315, 19.934], [0.408, 3.799, 22.073], [7.442, 9.076, 20.039], [9.789, 9.652, 18.076], [7.305, 3.771, 19.952], [5.662, 7.932, 21.787], [5.745, 2.904, 17.084], [2.158, 5.212, 21.593], [1.689, 7.322, 17.733], [0.562, 8.814, 16.689], [7.406, 2.358, 23.601], [7.408, 9.048, 22.068], [9.155, 2.686, 21.784], [9.089, 4.727, 19.38], [9.158, 7.932, 21.784], [0.407, 9.048, 22.07], [7.403, -0.084, 23.542], [4.272, 1.362, 19.364], [6.319, 7.865, 16.7], [0.605, 0.917, 19.181], [9.154, 1.212, 23.17], [5.657, 2.686, 21.787], [3.49, 8.163, 18.152], [5.66, 5.214, 21.594], [6.986, 0.989, 18.922], [4.083, 7.957, 16.099], [1.483, -0.025, 14.137], [3.295, 2.822, 15.775], [3.91, -0.087, 23.541], [2.16, 2.683, 21.782], [0.409, 2.356, 23.594], [8.914, 7.953, 19.278], [5.656, -0.037, 21.583], [3.909, 7.607, 23.598], [7.657, 6.312, 19.619], [2.159, 7.933, 21.784], [3.518, 6.571, 19.482], [5.66, 6.462, 23.181], [5.414, 9.77, 17.36], [2.548, 0.412, 19.553], [5.656, 1.208, 23.171], [10.273, 6.435, 19.167], [4.596, 4.191, 19.195], [0.4, -0.085, 23.541], [5.819, 9.987, 19.322], [9.098, 4.086, 17.59], [1.704, 5.65, 19.173], [2.344, 9.813, 17.89], [2.338, 4.549, 17.679], [8.065, 7.841, 17.538], [7.405, 5.166, 23.558], [9.157, 6.463, 23.18], [3.905, 2.355, 23.6], [3.909, 3.799, 22.075], [2.156, -0.04, 21.588], [3.519, 3.334, 13.425], [3.908, 5.165, 23.55], [5.67, 5.794, 17.384], [3.323, 8.805, 15.303], [5.539, 7.855, 18.717], [3.367, 7.532, 11.714], [0.822, 4.755, 14.752], [5.687, 0.726, 15.555], [1.972, 8.433, 15.069], [1.881, 9.456, 12.352], [7.529, 4.481, 15.824], [10.227, 4.209, 14.174], [0.022, 10.194, 19.123], [1.866, 1.883, 14.146], [9.373, 3.328, 14.71], [0.888, 6.83, 13.524], [0.712, 0.106, 15.943], [3.643, 10.005, 14.771], [7.388, 6.819, 15.166], [0.536, 2.876, 16.554], [2.888, 2.707, 14.478]]}, "run_times": ["melt and quench of 2 cells with the learned potential PET-MAD, 64 runs (162 atoms): 2,868 to 6,389 s each on 4 vCPUs (AMD EPYC).", "r²SCAN relaxation, 128 runs (162 atoms): 114 to 1,656 s each on 16 vCPUs (AMD EPYC, Intel Xeon).", "HSE06 single point, 4 runs (162 atoms): 556 to 766 s each on 16 vCPUs (AMD EPYC, Intel Xeon)."]}